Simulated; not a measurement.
{"formula": "V2Ru5P", "space_group": "Pbam", "property": "electric field gradients and quadrupole couplings", "method": {"name": "r²SCAN", "program": "dft", "known_error": "In our tests on 74 crystals, 83 quadrupole couplings of various elements lay typically 10% from the measured ones, and within 25% four times in five, though small ones can be far off."}, "notes": ["The gradients are for atoms at rest. Vzz is the tensor's principal value of largest size. A coupling is the size of eQVzz/h, for the isotope's tabulated quadrupole moment Q (Stone, IAEA, INDC(NDS)-0833, 2021). A site's number counts its element's sites in the structure's order."], "caution": "Some of these results are doubtful; see the notes after them.", "values": {"sites": {"V": {"Vzz_1e21_V_per_m2": -2.64, "asymmetry": 0.69, "Vzz_axis": "at 39° to its shortest bond (to Ru)", "isotope": "51V", "quadrupole_coupling_size_MHz": 3.32, "highest_NQR_line_MHz": 0.675}, "Ru1": {"Vzz_1e21_V_per_m2": 7.45, "asymmetry": 0.14, "isotope": "101Ru", "quadrupole_coupling_size_MHz": 82.9, "highest_NQR_line_MHz": 24.8}, "Ru2": {"Vzz_1e21_V_per_m2": 2.04, "asymmetry": 0.26, "isotope": "101Ru", "quadrupole_coupling_size_MHz": 22.7, "highest_NQR_line_MHz": 6.73}, "Ru3": {"Vzz_1e21_V_per_m2": 3.43, "asymmetry": 0.12, "isotope": "101Ru", "quadrupole_coupling_size_MHz": 38.2, "highest_NQR_line_MHz": 11.4}, "P": {"Vzz_1e21_V_per_m2": 3.62, "asymmetry": 0.08}}}, "structure": {"cell": {"a": 5.202, "b": 10.005, "c": 4.006}, "sites": [["V", "4g", 0.1429, 0.1415, 0], ["Ru", "2b", 0, 0, 0.5], ["Ru", "4g", 0.1692, 0.3941, 0], ["Ru", "4h", 0.1209, 0.7303, 0.5], ["P", "2d", 0, 0.5, 0.5]], "relaxed_in": "r²SCAN", "starting_structure": "a guess, made by putting other elements into another crystal's structure, and relaxing or resizing it with learned potentials"}, "ground_state": {"method": "r²SCAN", "program": "dft", "energy_above_hull_meV_per_atom": 0, "magnetic_order": "none"}, "notes_on_the_results": {"notes": ["By Löwdin's projections, V's d orbitals hold 3.78 electrons, and dxy + dx²−y² − (dxz + dyz)/2 − dz² is −0.11, with z along the axis of Vzz. These counts move charge from anions to cations, so they compare only between sites with like neighbours, and to about 0.03 electron. A positive imbalance makes Vzz more positive, but uneven p orbitals, which aren't counted, often outweigh it.", "At Ru1, Ru2, Ru3 and P, a coarser mesh of k-points may change the gradient by up to a quarter, or by 0.04 × 10²¹ V/m² where it is small."]}, "run_times": {"this_property": ["r²SCAN single point with electric field gradients, 2 runs (16 atoms): 16 s (448 k-points) and 26 s (864 k-points) on 16 vCPUs (AMD EPYC).", "r²SCAN single point (16 atoms, 448 k-points): 23 s on 16 vCPUs (AMD EPYC).", "Together these used 17 vCPU-minutes."]}}